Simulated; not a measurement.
{"formula": "RuRh2Pd", "space_group": "R-3m", "property": "electric field gradients and quadrupole couplings", "method": {"name": "r²SCAN", "program": "our DFT code", "known_error": "In our tests on 74 crystals, 83 quadrupole couplings of various elements lay typically 10% from the measured ones, and within 25% four times in five, though small ones can be far off."}, "notes": ["The gradients are for atoms at rest. Vzz is the tensor's principal value of largest size. A coupling is the size of eQVzz/h, for the isotope's tabulated quadrupole moment Q (Stone, IAEA, INDC(NDS)-0833, 2021).", "The gradient at Pd is what is left of large parts that cancel. In our repeats of gradients over 0.3 × 10²¹ V/m² that passed our other checks, our DFT code's and VASP's sizes differed by over a quarter at 3 of 36 sites of Pd and 12 of 55 of Pt."], "caution": "Some of these results are doubtful; see the notes after them.", "structure": {"cell": {"a": 2.699, "c": 26.546}, "sites": [["Ru", "3a", 0, 0, 0], ["Rh", "6c", 0, 0, 0.2533], ["Pd", "3b", 0, 0, 0.5]], "relaxed_in": "r²SCAN", "starting_structure": "a calculated one from the Alexandria database"}, "values": {"sites": {"Ru": {"Vzz_1e21_V_per_m2": 1.78, "asymmetry": 0.0, "isotope": "101Ru", "quadrupole_coupling_size_MHz": 19.8, "highest_NQR_line_MHz": 5.95}, "Rh": {"Vzz_1e21_V_per_m2": 1.81, "asymmetry": 0.0}, "Pd": {"Vzz_1e21_V_per_m2": 2.3, "asymmetry": 0.0, "Vzz_axis": "along c", "isotope": "105Pd", "quadrupole_coupling_size_MHz": 36.7, "highest_NQR_line_MHz": 11.0}}}, "ground_state": {"method": "r²SCAN", "program": "our DFT code", "energy_above_hull_meV_per_atom": 28, "magnetic_order": "none"}, "notes_on_the_results": {"notes": ["By Löwdin's projections, Pd's d orbitals hold 9.26 electrons, and dxy + dx²−y² − (dxz + dyz)/2 − dz² is +0.02, with z along the axis of Vzz. These counts move charge from anions to cations, so they compare only between sites with like neighbours, and to about 0.03 electron. A positive imbalance makes Vzz more positive, but uneven p orbitals, which aren't counted, often outweigh it.", "At Ru and Rh, a coarser mesh of k-points may change the gradient by up to a quarter, or by 0.04 × 10²¹ V/m² where it is small."]}, "run_times": {"this_property": ["Our DFT code, r²SCAN single point with electric field gradients, 2 runs (4 atoms): 11 s (8,192 k-points) and 16 s (21,296 k-points) on 16 vCPUs (AMD EPYC).", "Our DFT code, r²SCAN single point (4 atoms, 4,563 k-points): 27 s on 4 vCPUs (AMD EPYC).", "Together these used 9.0 vCPU-minutes."]}}